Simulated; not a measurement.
{"formula": "SrSnTeO6", "space_group": "P312", "property": "point defect", "of": {"defect": "La on Sr's site"}, "method": {"name": "r²SCAN supercell at one k-point, searched from several starting structures in PBEsol, corrected for its size, and set against HSE06's band edges", "program": "VASP 6.6.1, with our DFT code for the band edges and the permittivity, and pydefect 0.10.1 for the correction", "known_error": "Twenty donors' levels were 0.15 eV from measured ones on average, but the seven deeper than 0.1 eV were 0.4 off and the worst 1.4; formation energies were 0.5 eV off for Schottky and Frenkel pairs, nearly all in halides, and a like calculation of neutral oxygen vacancies was 0.8 eV off."}, "notes": ["Charges from +1 to −1 were calculated, in a supercell of 72 atoms whose images lie 10.6 Å apart. There, at one mean-value k-point, away from Γ, VASP relaxed nine defect structures with PBEsol, and then, with r²SCAN, the best at each charge that the defect held. A relaxation stops, often at its first step in the second functional, once it is predicted to gain under 4 meV more in the first or 8 meV in the second, and that gain is counted. One that runs out of steps may have up to 50 meV left. The size correction (after Kumagai and Oba) uses a static permittivity of 7.1 to 9.5 by axis.", "The remaining notes are on the crystal's structure and ground state.", "The gap in r²SCAN is typically 20 to 30% too narrow, by our tests."], "caution": "Some of these results are doubtful; see the notes after them.", "values": {"host_band_gap_eV": 4.59, "stable_charges": [1, 0], "further_charges_may_be_stable": true, "transition_levels": [{"charges": "+1/0", "above_valence_band_eV": null, "below_conduction_band_eV": null}], "formation_energy_with_fermi_level_at_valence_band_top_eV": {"+1": -2.85, "0": null}, "formation_energy_with_fermi_level_in_mid_gap_eV": -0.55, "growth_for_these_energies": {"favours_the_defect": "most", "chemical_potentials_from_elements_at_0_K_eV": {"La": -8.46, "Sr": -6.46}, "in_equilibrium_with": ["O₂ gas at 1000 K and 1 bar", "solid SnO₂ from the Materials Project", "solid La₂TeO₆ from the Materials Project", "solid La₂Te₄O₁₁ from the Materials Project"]}, "unpaired_electrons": {"+1": 0, "0": 1}}, "structure": {"cell": {"a": 5.319, "c": 5.368}, "sites": [["Sr", "1a", 0, 0, 0], ["Sn", "1d", "1/3", "2/3", 0.5], ["Te", "1f", "2/3", "1/3", 0.5], ["O", "6l", 0.3847, 0.0186, 0.705]], "relaxed_in": "r²SCAN", "starting_structure": "a calculated one, made by putting other elements into a structure from the Materials Project or the Crystallography Open Database and relaxing it with the learned potential PET-OMat"}, "ground_state": {"method": "r²SCAN", "program": "our DFT code", "energy_above_hull_meV_per_atom": 0, "magnetic_order": "none"}, "notes_on_the_results": {"notes": ["Aligned by the mean electrostatic potential, HSE06's valence-band top lies 0.84 eV below r²SCAN's, and its conduction-band bottom 0.29 eV above r²SCAN's, whose gap is 3.46 eV with the supercell's settings. These values leave out spin–orbit coupling, which hardly changes the ground state's gap. Unless it is said below, a deep level stays put while those edges move, so its depth changes by that edge's shift.", "It isn't known whether the defect can turn negative.", "At a charge of +1, it has 6 O at 2.49 Å, where Sr had 6 O at 2.55 Å. At a charge of 0 the defect has the localised electron. 26% of its orbital is on one Te, with 65% in all on six O nearby. The Te's 6 bonds to O, of 1.93 to 1.97 Å, lengthen by between 0.06 and 0.21 Å.", "The following capture's numbers are only for information, and aren't settled, since the energy of one of its two charges isn't. At a charge of 0 the defect can capture a hole from the valence-band top, which frees 3.91 eV. The atoms then move, by 1.9 amu^½ Å in mass-weighted distance, and give 1.45 eV to phonons, so the emission peaks at 2.46 eV. Of that relaxation, 0.31 eV is the correction for the cell's size, mostly for the ions' polarisation beyond it. The motion and its forces are only those within the cell. By the forces that set off that motion, the phonons' mean energy is 67 meV, and so the Huang–Rhys factor is 22. That makes the band 0.73 eV wide at half its height in the cold, and 0.79 eV at 300 K. The two states' parabolas cross 1.0 eV up, which is the classical barrier to capture without light. Any error in HSE06's gap passes into these energies.", "Where La has a partly filled d or f shell, its levels are less sure, since r²SCAN misplaces such a shell. At a charge of −1 the extra electrons spread widely from each of the search's usual starting structures that settled in PBEsol, whose conduction band lies too low. So three distorted starting structures were relaxed again at a k-point where that band lies 0.65 eV higher. None gave a settled structure with those electrons localised in the gap. A DX centre isn't ruled out.", "At a charge of 0 the electron is loosely trapped. In our tests such ones came out up to 1.1 eV deeper than in HSE06, so that charge's energy and levels aren't settled.", "These numbers aren't settled, and are only for information. With the Fermi level at the valence-band top, the formation energy came out at 1.06 eV at a charge of 0. A localised carrier's energy is from an orbital of the distorted cell without it, and moves with its band edge from r²SCAN to HSE06. Counted from the valence-band top, the runs put the level (+1/0) at 3.91 eV.", "O₂ is taken as no richer than at 1000 K and 1 bar, and all else is at 0 K. With the Fermi level less than 2.85 eV above the valence-band top its energy is below zero, so it would form until it had pushed the Fermi level back.", "Only the nearest neighbours are listed, so longer bonds may be left out. HSE06 often makes so wide a gap too narrow, by a few tenths of an eV or, in the widest, by over 2 eV, so levels may lie further from one edge or both than is given, and one just inside the true gap may be missed. The edges' error also passes into the formation energies of charged states, and of those with a shallow or localised carrier."]}, "run_times": {"this_property": ["Our DFT code, r²SCAN single point (9 atoms, 81 k-points): 8 s on 4 vCPUs (AMD EPYC).", "Our DFT code, HSE06 single point with band energies (9 atoms, 4×4×4 k-mesh, bands at 1 k-point): 14 s on 16 vCPUs (Intel Xeon).", "Our DFT code, r²SCAN single point with band energies (9 atoms, 6×6×6 k-mesh, bands at 4 k-points): 16 s on 4 vCPUs (Intel Xeon Platinum 8259CL).", "Our DFT code, r²SCAN DFPT Γ-point phonons, permittivity and Born charges with their ground state (9 atoms, 81 k-points, further k-points of its own for the field's response): 53 s on 4 vCPUs (Intel Xeon 6975P-C).", "pydefect, finite-size charge corrections, 11 runs: 2 to 3 s each on 4 vCPUs (AMD EPYC), summing to 28 s.", "Its runs, timed or not, include those on the perfect crystal, and any on an element, but not those behind its hull of competing phases."]}}